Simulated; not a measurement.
{"title": "First ligand exchange, on Ge(100)-(2×1), with one OH and one H on each dimer, and every OH on the same side of the row: Hf(NMe₂)₄ binds at O–H and loses NMe₂ as HNMe₂", "sort": "first ligand exchange", "process": "Steps of this sort occur in a precursor's half-cycle of atomic layer deposition. These molecules and this surface are one of many combinations that were calculated for comparison, and need not be a working process.", "equation": "O–H* + Hf(NMe₂)₄ → O–Hf(NMe₂)₃* + HNMe₂", "notation": "A star marks what is bound to the surface. NMe₂ is dimethylamido.", "surface": "Ge(100)-(2×1), with one OH and one H on each dimer, and every OH on the same side of the row", "molecules": ["Hf(NMe₂)₄, tetrakis(dimethylamido)hafnium (TDMAH)", "HNMe₂, dimethylamine"], "series": [{"series": "on several surfaces: Hf(NMe₂)₄ binds at X–H and loses NMe₂ as HNMe₂", "what_changes": "the surface", "here": "Ge(100)-(2×1), with one OH and one H on each dimer, and every OH on the same side of the row"}, {"series": "on Ge(100)-(2×1), with one OH and one H on each dimer, and every OH on the same side of the row: M(NMe₂)₄ binds at O–H and loses NMe₂ as HNMe₂", "what_changes": "the central atom M", "here": "Hf"}, {"series": "on Ge(100)-(2×1), with one OH and one H on each dimer, and every OH on the same side of the row: HfL₄ binds at O–H and loses L as HL", "what_changes": "the ligand L", "here": "NMe₂"}], "method": {"slab": "The slab was cut from the bulk crystal, with 7 atomic layers and an H-capped back. The lowest 2 layers and their H are held. The best arrangements from annealing with the learned potential PET-MAD-S were at most 0.01 eV lower in DFT. The cell has r²SCAN+rVV10's own lattice constants. For this record DFT relaxed all but the 32 held atoms of the slab's 84 (Ge₅₆H₂₄O₄), in a periodic cell of 11.31 by 11.31 Å at 90° (1.28 nm²) that is 32.5 Å high.", "dft": "Plane-wave PAW DFT in our DFT code, with a cutoff of 540 eV (around which the plane waves fade out), a 2×2 mesh of k-points shifted from Γ by 0.5 and 0.5 of a step, Gaussian smearing of 0.01 eV and a dipole correction. Each gas is one molecule in a box, at the same cutoff. Structures were converged on r²SCAN+rVV10's own forces, to 0.03 eV/Å unless a doubt says otherwise, by our optimiser, in which a learned potential only chooses the next point. Each energy is then a single point with a search for lower electronic states, magnetic ones included. The values in HSE06-D3(BJ), rev-vdW-DF2 and RPBE are such single points on r²SCAN+rVV10's structures, and not those methods' own minima or saddles. RPBE has no dispersion term, so can put a state that dispersion binds, as it does a large adsorbed molecule, far too high.", "search": "Paths were searched with the potential PET-MAD (PET-MAD-S 1.6, learned from r²SCAN without spin), with D3(BJ) added. From 6 choices of reacting atoms it relaxed 214 poses with the bonds half made, tried to climb from 32 of them to saddles, and drove the bonds from 20 other starts, and found 50 paths, repeats included. The choices were of these sorts: at an OH bonded to one Ge, with that group's own hydrogen; at an OH bonded to one Ge, with that group's own hydrogen, from a start that also touches an OH bonded to one Ge. A second learned potential made 155 further searches for saddles and relaxed 200 poses of the adsorbed gas. The path that is given began as the second potential's proposal. One of the lowest paths was then tried in DFT. A lower path, or another reaction altogether, may exist. Any barrier between the gas and the path's start wasn't searched for in DFT.", "clusters": "A value “on a cluster” is the slab's in HSE06-D3(BJ), plus the named method's less HSE06-D3(BJ)'s on C8H32Ge3HfN4O2, which is cut from each structure around the reacting atoms, with H on its 6 cut bonds. A gas is its own cluster. Those runs are our DFT code's, all-electron and scalar-relativistic, with the functionals in x2c-TZVPPall with added diffuse functions, and with no counterpoise correction. Whatever the cluster leaves out, such as most of a molecule's binding by dispersion, stays the hybrid's. As a test of the cut, the change from r²SCAN+rVV10 to HSE06-D3(BJ) in the reaction energy differs by 0.16 eV between cluster and slab, or 11% of that value.", "zero_point_terms": "They are harmonic, from the vibrations of 16 atoms at and around the reacting bonds, with all the others held. Each is for r²SCAN+rVV10's own states, and needn't suit a method whose value is between others. None is given for a value whose free molecule isn't wholly among those atoms."}, "known_errors": ["This sort of step missed our check against measurements. Against 4 measured apparent activation energies, of silanes with silica's OH and of water with Al–CH₃, with zero-point terms added, r²SCAN+rVV10 was off by 0.27 eV on average (31% of their mean size), and too low in 2. On the same structures the error was 0.26 eV (30%) in HSE06-D3(BJ), 0.28 eV (33%) in rev-vdW-DF2, 0.48 eV (56%) in RPBE. Of 5 differences over 0.3 eV between those cases, r²SCAN+rVV10 had the right sign in 3, and was off by 0.45 eV (55%) on average. One reference was measured in supercritical CO₂, and one is our slope through two measured rates. No barrier of a metal precursor, or on a nitride, was checked. As a rough test of energies, one molecule's ligand exchanges in r²SCAN+rVV10 released this share of a whole cycle's measured heat, which includes the film's condensation: 72% for Al₂O₃.", "In 97 random steps of this kind, searched with one potential, a second search with twice the tries found a path more than 0.1 eV lower, or one with no barrier, in 16, where barriers averaged 0.9 eV. Three slower ones hadn't ended, and neither search can find a mechanism that wasn't among its routes.", "On our structures, mostly of non-metals, VASP's single points repeated 133 of r²SCAN+rVV10's barriers to 0.008 eV on average (1% of their mean size), and 159 reaction energies to 0.012 eV (1%). A finer k-mesh moved such values by under 0.01 eV on average (under 1%), and by 0.17 eV at most.", "Energies are electronic ones, extrapolated to no smearing, with no zero-point, thermal or entropy terms and no spin–orbit coupling. They hold for this slab and coverage, and the slab's size wasn't varied for this case."], "reacting_bonds": {"site_and_mechanism": "at an OH bonded to one Ge, with that group's own hydrogen", "bonds_to_form": ["H82–N96", "Hf85–O81"], "bonds_to_break": ["O81–H82"], "bonds_free_to_break_or_stay": ["Hf85–N96"]}, "outcome": "No barrier was found along this path. DFT followed it downhill to the reacted state. It starts 0.42 eV below the reactants apart, with the gas's nearest atom 2.5 Å from one of the surface's. The gas can also stay whole, as the adsorbed complex, and the barrier from that is unknown. The path's largest rise is from the path's end to the products apart.", "values": [{"quantity": "barrier from the path's start to its end", "definition": "No saddle was found, in r²SCAN+rVV10. The other methods didn't test that.", "eV": {"r²SCAN+rVV10": 0.0}}, {"quantity": "largest rise", "definition": "Each method's own largest rise from one state to a later one, between the reactants and the products, among the states that it calculated, but for the adsorbed complex. In r²SCAN+rVV10 it's from the path's end to the products apart.", "eV": {"r²SCAN+rVV10": 1.2, "HSE06-D3(BJ)": 1.12, "rev-vdW-DF2": 1.07, "RPBE": 0.08, "ωB97M-V on a cluster": 1.23}, "agreement": "The slab's 3 methods with dispersion span 0.13 eV, or 11% of r²SCAN+rVV10's value.", "zero_point_term_to_add_eV": {"r²SCAN+rVV10": -0.08}}, {"quantity": "adsorption energy", "definition": "The energy of the adsorbed complex less that of the reactants apart. It's negative where the gas binds, before it reacts. Only places near the reacting sites were searched.", "eV": {"r²SCAN+rVV10": -1.31, "HSE06-D3(BJ)": -1.32, "rev-vdW-DF2": -1.11, "RPBE": 0.69, "ωB97M-V on a cluster": -1.44}, "agreement": "The slab's 3 methods with dispersion agree on the sign, and span 0.21 eV, or 16% of r²SCAN+rVV10's value. RPBE, without dispersion, has the opposite sign to r²SCAN+rVV10."}, {"quantity": "reaction energy", "definition": "The energy of the products apart less that of the reactants apart. It's negative where the step releases energy. The surface after was relaxed from this path's end, and may not be in its lowest form.", "eV": {"r²SCAN+rVV10": -1.47, "HSE06-D3(BJ)": -1.59, "rev-vdW-DF2": -1.33, "RPBE": -0.48, "ωB97M-V on a cluster": -1.59}, "agreement": "The slab's 3 methods with dispersion agree on the sign, and span 0.26 eV, or 18% of r²SCAN+rVV10's value. RPBE, without dispersion, has the same sign as r²SCAN+rVV10."}, {"quantity": "reaction energy before anything leaves", "definition": "The energy of the path's end less that of the reactants apart.", "eV": {"r²SCAN+rVV10": -2.68, "HSE06-D3(BJ)": -2.71, "rev-vdW-DF2": -2.4, "RPBE": -0.56, "ωB97M-V on a cluster": -2.82}, "agreement": "The slab's 3 methods with dispersion agree on the sign, and span 0.31 eV, or 12% of r²SCAN+rVV10's value. RPBE, without dispersion, has the same sign as r²SCAN+rVV10."}, {"quantity": "desorption energy of what leaves", "definition": "The energy of the products apart less that of the path's end. It includes the surface's relaxation afterwards, and no barrier to it was searched for.", "eV": {"r²SCAN+rVV10": 1.2, "HSE06-D3(BJ)": 1.12, "rev-vdW-DF2": 1.07, "RPBE": 0.08, "ωB97M-V on a cluster": 1.23}, "agreement": "The slab's 3 methods with dispersion agree on the sign, and span 0.13 eV, or 11% of r²SCAN+rVV10's value. RPBE, without dispersion, has the same sign as r²SCAN+rVV10.", "zero_point_term_to_add_eV": {"r²SCAN+rVV10": -0.08}}], "notes": ["A separate search over sites and conformers found no product of this equation alone that lies more than 0.05 eV below this path's."], "states": {"about": "All of these are r²SCAN+rVV10's, unless a key names another method. An atom's number is its place in the cell, and a bonded neighbour is any atom within about 1.3 times the sum of the covalent radii, which at a saddle can be a mere contact. Energies count from the surface before the step, with any arriving gas far away. Stiff vibrations are the harmonic ones above 1300 cm⁻¹, of the atoms around the reacting bonds alone. Bader's charges are left out where their basins were doubtful, and on a slab with covalent bonds between like atoms, where their signs can mislead. Löwdin's are on another scale, and are too positive by the electrons that their orbitals miss, as their mean shows. A slab's gap and edges are those of the whole thin slab at its k-points, surface states and underside included, so they aren't the material's own. Those points omit Γ, so they can overstate even the slab's gap, and serve only to compare states. Where a molecule has no bound empty level, its LUMO is a state of its box. The dipole is the whole cell's, and is positive where its positive end is on top.", "in_order": [{"state": "the surface before the step", "is": "a minimum", "lengths_Å": {"O81–H82": 0.96}, "stiff_vibrations_per_cm": [3786], "bonded_neighbours_Å": {"O81": "H82 0.96, Ge55 1.80", "H82": "O81 0.96"}, "loewdin_charges_e": {"O81": -0.72, "H82": 0.42, "mean of all atoms": 0.03}, "gap_eV": {"r²SCAN+rVV10": 1.4, "HSE06-D3(BJ)": 1.8}, "band_edges_from_the_vacuum_eV": {"r²SCAN+rVV10": {"highest_filled": -5.07, "lowest_empty": -3.67}, "HSE06-D3(BJ)": {"highest_filled": -5.31, "lowest_empty": -3.5}}, "dipole_e_Å": -0.13}, {"state": "the arriving gas", "is": "a molecule of HfC₈H₂₄N₄", "lengths_Å": {"Hf85–N96": 2.04}, "bonded_neighbours_Å": {"Hf85": "N87 2.03, N105 2.03, N114 2.04, N96 2.04", "N96": "C95 1.44, C97 1.45, Hf85 2.04"}, "loewdin_charges_e": {"Hf85": 1.31, "N96": -0.44, "mean of all atoms": 0.04}, "homo_lumo_gap_eV": {"r²SCAN+rVV10": 4.44, "HSE06-D3(BJ)": 4.79}}, {"state": "the adsorbed complex", "is": "a minimum off the path, the lowest that was found with the gas whole, which may lie at another site", "energy_eV": -1.31, "lengths_Å": {"Hf85–N96": 2.05, "Hf85–O83": 2.36, "N114–H74": 1.75}, "bonded_neighbours_Å": {"H74": "O73 1.01", "O83": "H84 0.98, Ge56 1.84, Hf85 2.36", "Hf85": "N105 2.04, N96 2.05, N87 2.07, N114 2.12, O83 2.36", "N96": "C97 1.44, C95 1.45, Hf85 2.05", "N114": "C113 1.45, C115 1.47, Hf85 2.12"}, "loewdin_charges_e": {"H74": 0.36, "O83": -0.68, "Hf85": 1.33, "N96": -0.42, "N114": -0.45, "mean of all atoms": 0.03}, "gap_eV": {"r²SCAN+rVV10": 0.76, "HSE06-D3(BJ)": 1.48}, "dipole_e_Å": -0.25, "other_bonds_since_the_reactants": "O83–Hf85 formed"}, {"state": "the path's start", "is": "no minimum, but the point from which DFT's free relaxation began, as the potential's search placed it", "energy_eV": -0.42, "lengths_Å": {"H82–N96": 3.14, "Hf85–O81": 4.52, "O81–H82": 0.96, "Hf85–N96": 2.04}}, {"state": "the path's end", "is": "a minimum", "energy_eV": -2.68, "lengths_Å": {"H82–N96": 1.02, "Hf85–O81": 1.95, "O81–H82": 2.92, "Hf85–N96": 2.45}, "bonded_neighbours_Å": {"O81": "Ge55 1.75, Hf85 1.95", "H82": "N96 1.02", "Hf85": "O81 1.95, N87 2.04, N105 2.04, N114 2.13, N96 2.45", "N96": "H82 1.02, C97 1.47, C95 1.47, Hf85 2.45"}, "loewdin_charges_e": {"O81": -0.71, "H82": 0.31, "Hf85": 1.38, "N96": -0.35, "mean of all atoms": 0.03}, "gap_eV": {"r²SCAN+rVV10": 1.34, "HSE06-D3(BJ)": 1.78}, "dipole_e_Å": 0.24}, {"state": "the surface after the step", "is": "a minimum", "lengths_Å": {"Hf85–O81": 1.93}, "bonded_neighbours_Å": {"O81": "Ge55 1.77, Hf85 1.93", "Hf85": "O81 1.93, N105 2.02, N87 2.02, N114 2.07"}, "loewdin_charges_e": {"O81": -0.7, "Hf85": 1.37, "mean of all atoms": 0.03}, "gap_eV": {"r²SCAN+rVV10": 1.39, "HSE06-D3(BJ)": 1.79}, "band_edges_from_the_vacuum_eV": {"r²SCAN+rVV10": {"highest_filled": -4.65, "lowest_empty": -3.27}, "HSE06-D3(BJ)": {"highest_filled": -4.9, "lowest_empty": -3.11}}, "dipole_e_Å": 0.15}, {"state": "the leaving gas", "is": "a molecule of C₂H₇N", "lengths_Å": {"H82–N96": 1.01}, "bonded_neighbours_Å": {"H82": "N96 1.01", "N96": "H82 1.01, C95 1.45, C97 1.45"}, "loewdin_charges_e": {"H82": 0.31, "N96": -0.41, "mean of all atoms": 0.04}, "homo_lumo_gap_eV": {"r²SCAN+rVV10": 5.15, "HSE06-D3(BJ)": 5.61}}]}, "structures": {"about": "Positions in Å of the reacting groups and the atoms that hold them, with the vacuum along +z. The slab is periodic in its plane, so two bonded atoms may be printed a cell apart. The minima and saddles are r²SCAN+rVV10's.", "the path's start": "Ge55 0.59 -0.51 15.29; O81 0.38 0.21 16.93; H82 -0.05 -0.37 17.57; Hf85 0.56 0.31 21.45; C86 3.61 0.15 22.34; N87 2.58 0.17 21.32; C88 3.13 0.21 19.98; H89 4.25 -0.74 22.24; H90 4.27 1.03 22.28; H91 3.16 0.13 23.34; H92 3.76 1.10 19.82; H93 2.33 0.25 19.23; H94 3.74 -0.67 19.77; C95 0.26 -2.37 19.76; N96 -0.32 -1.31 20.56; C97 -1.72 -1.56 20.85; H98 -0.27 -2.49 18.80; H99 1.31 -2.16 19.54; H100 0.21 -3.34 20.26; H101 -2.14 -0.75 21.46; H102 -1.86 -2.50 21.41; H103 -2.32 -1.63 19.93; C104 0.37 -0.59 24.32; N105 0.06 0.50 23.42; C106 -0.56 1.61 24.11; H107 0.79 -1.45 23.78; H108 -0.52 -0.95 24.87; H109 1.11 -0.29 25.08; H110 -1.50 1.31 24.59; H111 0.10 2.00 24.91; H112 -0.77 2.42 23.42; C113 0.69 3.20 20.68; N114 -0.07 1.98 20.48; C115 -1.12 2.16 19.51; H116 1.51 3.03 21.39; H117 1.15 3.55 19.74; H118 0.07 4.01 21.07; H119 -1.68 1.23 19.37; H120 -1.84 2.93 19.82; H121 -0.73 2.45 18.52", "the path's end": "Ge55 0.57 -0.58 15.24; O81 0.14 -0.24 16.90; H82 -1.72 -1.96 18.34; Hf85 -0.14 0.49 18.69; C86 0.99 0.38 21.66; N87 1.15 0.18 20.24; C88 2.51 -0.13 19.87; H89 1.25 -0.53 22.24; H90 1.64 1.19 22.04; H91 -0.04 0.64 21.90; H92 3.21 0.67 20.15; H93 2.60 -0.27 18.79; H94 2.87 -1.06 20.35; C95 0.06 -2.79 18.78; N96 -0.99 -1.79 19.04; C97 -1.57 -1.98 20.37; H98 -0.32 -3.81 18.93; H99 0.41 -2.69 17.75; H100 0.90 -2.61 19.46; H101 -2.35 -1.24 20.54; H102 -0.79 -1.84 21.12; H103 -1.99 -2.99 20.49; C104 -2.31 2.18 20.02; N105 -2.05 1.06 19.14; C106 -3.27 0.53 18.57; H107 -1.37 2.57 20.43; H108 -2.95 1.89 20.86; H109 -2.81 3.01 19.49; H110 -3.94 0.10 19.34; H111 -3.85 1.31 18.06; H112 -3.07 -0.26 17.84; C113 1.10 3.39 19.21; N114 0.65 2.41 18.23; C115 0.00 3.08 17.12; H116 1.58 2.89 20.04; H117 1.81 4.10 18.77; H118 0.26 3.99 19.60; H119 -0.40 2.34 16.41; H120 -0.84 3.71 17.44; H121 0.70 3.73 16.57"}, "run_times": ["search for the step's paths with the learned potential PET-MAD and D3(BJ) (121 atoms): 3,384 s on 16 vCPUs (AMD EPYC).", "first guesses at the step's saddles with the learned potential PET-MAD and D3(BJ) (121 atoms): 593 s on 16 vCPUs (AMD EPYC).", "searches for saddles and their ends with a learned potential, and not DFT, 3 runs (121 atoms): 27 to 91 s each on one shared H100.", "turning groups about their bonds, with no energies: 3 s on 4 vCPUs (AMD EPYC).", "relaxations with a learned potential, and not DFT, 2 runs (111 to 121 atoms): 33 to 46 s each on one shared H100.", "checks of the proposed structures with the learned potential PET-MAD and D3(BJ), 2 runs (121 atoms): 104 to 474 s each on 8 vCPUs (AMD EPYC, Intel Xeon).", "r²SCAN+rVV10 relaxation in our DFT code, with the learned potential PET-MAD choosing the steps, 10 runs (84 to 121 atoms): 90 to 293 s each on 16 vCPUs (AMD EPYC, Intel Xeon).", "r²SCAN+rVV10 single point in our DFT code, with a search for lower electronic states, 12 runs (84 to 121 atoms): 169 to 972 s each on 16 vCPUs (AMD EPYC, Intel Xeon).", "r²SCAN+rVV10 relaxation of a molecule in our DFT code, with the learned potential PET-MAD choosing the steps (37 atoms): 97 s on 16 vCPUs (AMD EPYC).", "r²SCAN+rVV10 single point of a molecule in our DFT code, with a search for lower electronic states (37 atoms): 53 s on 16 vCPUs (AMD EPYC).", "r²SCAN+rVV10 search for saddles and their ends in our DFT code, with the learned potential PET-MAD choosing the steps (121 atoms): 1,117 s on 16 vCPUs (AMD EPYC).", "search for the lowest product with the learned potential PET-MAD and D3(BJ) (121 atoms): 505 s on 16 vCPUs (Intel Xeon).", "r²SCAN+rVV10 relaxation of a molecule in our DFT code, with the learned potential PET-MAD choosing the steps, 2 runs (10 atoms): 26 to 64 s each on 8 vCPUs (AMD EPYC, Intel Xeon).", "r²SCAN+rVV10 single point of a molecule in our DFT code, with a search for lower electronic states, 2 runs (10 atoms): 25 to 43 s each on 8 vCPUs (AMD EPYC, Intel Xeon).", "rev-vdW-DF2 single point of a molecule in our DFT code, with a search for lower electronic states (37 atoms): 39 s on 16 vCPUs (AMD EPYC).", "RPBE single point of a molecule in our DFT code, with a search for lower electronic states (37 atoms): 22 s on 16 vCPUs (AMD EPYC).", "HSE06-D3(BJ) single point of a molecule in our DFT code, with a search for lower electronic states (37 atoms): 14 s on one H200.", "rev-vdW-DF2 single point of a molecule in our DFT code, with a search for lower electronic states (10 atoms): 22 s on 8 vCPUs (AMD EPYC).", "RPBE single point of a molecule in our DFT code, with a search for lower electronic states (10 atoms): 15 s on 8 vCPUs (AMD EPYC).", "HSE06-D3(BJ) single point of a molecule in our DFT code, with a search for lower electronic states (10 atoms): 28 s on 8 vCPUs (AMD EPYC).", "rev-vdW-DF2 single point in our DFT code, with a search for lower electronic states (84 atoms): 105 s on 16 vCPUs (AMD EPYC).", "RPBE single point in our DFT code, with a search for lower electronic states (84 atoms): 109 s on 16 vCPUs (AMD EPYC).", "HSE06-D3(BJ) single point in our DFT code, with a search for lower electronic states (84 atoms): 25 s on one H200.", "rev-vdW-DF2 single points on 3 structures in our DFT code, with a search for lower electronic states (121 atoms): 475 s on 16 vCPUs (AMD EPYC).", "RPBE single points on 3 structures in our DFT code, with a search for lower electronic states (121 atoms): 502 s on 16 vCPUs (AMD EPYC).", "HSE06-D3(BJ) single points on 3 structures in our DFT code, with a search for lower electronic states (121 atoms): 103 s on one H100.", "r²SCAN+rVV10 force constants by finite differences in our DFT code, 5 runs (37 to 121 atoms): 374 to 3,251 s each on 16 vCPUs (AMD EPYC).", "r²SCAN+rVV10 force constants by finite differences in our DFT code (10 atoms): 286 s on 8 vCPUs (AMD EPYC).", "single points of a molecule or a capped cluster in HSE06-D3(BJ), ωB97M-V, r²SCAN+rVV10, in a triple-zeta basis, in our DFT code, 3 runs (10 to 37 atoms): 9 to 90 s each on 8 vCPUs (AMD EPYC, Intel Xeon).", "single points of a molecule or a capped cluster in HSE06-D3(BJ), ωB97M-V, r²SCAN+rVV10, in a triple-zeta basis, in our DFT code, 3 runs (40 to 50 atoms): 67 to 122 s each on 16 vCPUs (AMD EPYC, Intel Xeon)."]}